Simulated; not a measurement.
{"material": "V₂C on Ge(111)", "family": "metallic compounds on silicon and germanium", "design": {"semiconductor": "Ge", "face": "(111)", "contact": "V2C"}, "name": "V₂C on Ge(111)", "semiconductor": "Ge", "semiconductor_face": "(111)", "contact": "V2C", "contact_structure": "relaxed from COD 1533881", "contact_space_group": "Pbcn", "spin": "none, so any magnetic order is left out", "terminating_element": null, "segregated_element": null, "method": "Periodic cells of alternating semiconductor and contact, each with two interfaces and its own orientation of the contact, which takes the strain. The learned potential PET-MAD chose each cell's endings and arrangement. Our DFT code then relaxed all but the semiconductor's middle in r²SCAN (PAW, 480 eV). A barrier joins r²SCAN's Fermi level to the bulk's HSE06 band edges through the electrostatic potential in that middle, with spin–orbit coupling in the valence edge. It and the interface energy are means of the cell's two interfaces. The interface energy is against the bulk semiconductor and the strained contact, whose strain energy is the learned potential's, at the chemical potentials given, which are in the middle of any range that is left free, and against the pure element for any added atoms. That with no reservoir has each cell at the potentials that favour it least, of those that the two crystals allow. A relaxation has settled once its forces are under 0.12 eV/Å and the next step promises under 0.03 eV, or once they are under 0.35 eV/Å and two steps have gained under 0.03 eV.", "check_against_measurements": {"summary": "This method failed its comparison with measurements on such contacts. Against published barriers of 12 compound contacts on Si and Ge, half of them sputtered nitrides and most with one reading, it was 0.30 eV off (root mean square). The difference between two contacts was 0.36 eV off, which is worse than the 0.26 eV of predicting none, and had the right sign in only 7 of 18 pairs that differ by 0.2 eV or more. Three of the nitrides, including the worst miss, had an amorphous layer at the interface, which the calculation lacks, but it fails without them too. SiGe and interface energies are unchecked. So these values are this method's, and aren't known to be a real contact's.", "properties": {}}, "known_limit": "In the comparison with measurements, six of the seven contacts on Ge whose electron barriers were calculated under 0.35 eV measure 0.49 to 0.60 eV. So a low calculated electron barrier on Ge, or a high one for holes, is probably not a real contact's.", "notes": ["every interface is clean and at 0 K; the search lets the outer 3 to 4 Å of each crystal mix, which for a reactive metal can take up most or all of the contact, as that may be only 11 Å thick", "the search is short and can miss the lowest arrangement, and the barriers have no image lowering or band bending", "the k-mesh is shifted to leave out the zone's centre, so states at a band's very edge aren't sampled; a negative barrier means that the Fermi level lies in the band, and its size is rough", "VASP supplied the band edges' small steps from the k-mesh to the true extrema, and the spin–orbit shift"], "caution": "Some of these results are doubtful; see the notes after them.", "electron_barrier_eV": 0.55, "hole_barrier_eV": 0.11, "hse06_band_gap_eV": 0.65, "interface_energy_J_per_m2": 1.44, "interface_energy_with_no_reservoir_J_per_m2": 1.81, "values_are": "means over the cells", "cells_without_a_result": 0, "barrier_standard_error_eV": 0.07, "barrier_standard_error_is": "from the 0.14 eV by which such a contact's cells usually scatter", "chemical_potentials_against_the_elements_eV": {"Ge": 0.0, "V": -0.45, "C": -0.9}, "cells": [{"contact_face": "(101)", "contact_strains_percent": [4.9, 3.2], "area_angstrom2": 83.7, "formula": "C28Ge85V64", "electron_barrier_eV": 0.5, "hole_barrier_eV": 0.15, "interface_energy_J_per_m2": 1.31, "rough_electron_barriers_at_the_semiconductors_upper_and_lower_faces_from_the_field_in_its_middle_eV": [0.58, 0.43], "k_mesh": [4, 2, 1], "largest_force_eV_per_angstrom": 0.054, "relaxation_settled": true, "thickest_mixed_layer_angstrom": 0.0, "contact_atoms": 92, "contact_atoms_over_3.6_angstrom_from_the_semiconductors": 53, "structure_from_the_learned_potential": {"lattice_angstrom": [[0.0, 6.951, 0.0], [-12.04, 0.0, 0.0], [5.816, -0.915, 35.736]], "species": ["V", "V", "V", "V", "V", "V", "C", "C", "C", "C", "V", "V", "V", "V", "V", "V", "V", "V", "C", "C", "V", "V", "C", "V", "V", "Ge", "Ge", "Ge", "Ge", "Ge", "Ge", "Ge", "Ge", "Ge", "Ge", "Ge", "Ge", "Ge", "Ge", "Ge", "Ge", "Ge", "Ge", "Ge", "Ge", "Ge", "Ge", "Ge", "Ge", "Ge", "Ge", "Ge", "Ge", "Ge", "Ge", "Ge", "Ge", "Ge", "Ge", "Ge", "Ge", "Ge", "Ge", "Ge", "Ge", "Ge", "Ge", "Ge", "Ge", "Ge", "Ge", "Ge", "Ge", "Ge", "Ge", "Ge", "Ge", "Ge", "Ge", "Ge", "Ge", "Ge", "Ge", "Ge", "Ge", "Ge", "Ge", "Ge", "Ge", "Ge", "Ge", "Ge", "Ge", "Ge", "Ge", "Ge", "Ge", "Ge", "Ge", "Ge", "Ge", "Ge", "Ge", "Ge", "Ge", "Ge", "Ge", "Ge", "Ge", "Ge", "C", "V", "V", "V", "V", "V", "V", "V", "V", "V", "V", "V", "C", "C", "C", "C", "V", "V", "V", "V", "V", "V", "V", "V", "V", "C", "C", "C", "C", "V", "V", "V", "V", "V", "V", "V", "V", "C", "C", "C", "C", "V", "V", "V", "V", "V", "V", "V", "V", "C", "C", "C", "C", "V", "V", "V", "V", "V", "V", "V", "V", "C", "C", "C", "C", "V", "V"], "cartesian_positions_angstrom": [[-8.61, 5.121, -15.278], [-2.599, 5.12, -15.268], [-10.025, 2.989, -14.261], [-4.0, 2.977, -14.254], [-6.999, 2.979, -14.122], [-0.977, 2.954, -14.096], [-7.033, 5.018, -13.916], [-8.58, 1.553, -13.938], [-2.53, 1.529, -13.938], [-1.073, 5.002, -13.895], [-7.133, 0.098, -13.773], [-1.012, 0.082, -13.764], [-3.981, 0.076, -13.7], [-10.017, 0.053, -13.649], [-8.543, 4.873, -12.603], [-2.685, 4.89, -12.556], [-11.6, 4.954, -12.525], [-5.499, 4.849, -12.526], [-11.521, 0.024, -12.351], [-10.106, 3.409, -12.324], [-5.516, 1.956, -12.344], [-11.59, 2.009, -12.281], [-4.084, 3.41, -12.267], [-8.629, 2.056, -12.093], [-2.759, 1.886, -12.062], [-7.094, 6.88, -11.214], [-4.375, 6.821, -11.156], [-1.174, 3.545, -11.056], [-0.997, 6.896, -11.05], [-6.934, 3.53, -10.986], [-9.957, 4.365, -10.594], [-7.908, 6.935, -8.791], [-0.061, 6.917, -8.695], [-4.004, 6.939, -8.689], [-1.957, 3.446, -8.68], [-6.062, 3.452, -8.659], [-10.027, 3.464, -8.38], [-10.001, 1.062, -7.879], [-4.006, 4.614, -7.861], [-5.993, 1.147, -7.79], [-2.004, 1.146, -7.785], [-7.983, 4.669, -7.747], [-0.038, 4.64, -7.736], [-6.02, 1.158, -5.325], [-8.027, 4.634, -5.325], [-2.007, 1.158, -5.325], [-4.013, 4.634, -5.325], [-10.033, 1.158, -5.325], [0.0, 4.634, -5.325], [-4.013, 2.317, -4.506], [-6.02, 5.793, -4.506], [0.0, 2.317, -4.506], [-2.007, 5.793, -4.506], [-8.027, 2.317, -4.506], [-10.033, 5.793, -4.506], [-4.013, 2.317, -2.048], [-6.02, 5.793, -2.048], [0.0, 2.317, -2.048], [-2.007, 5.793, -2.048], [-8.027, 2.317, -2.048], [-10.033, 5.793, -2.048], [-2.007, 3.476, -1.229], [-4.013, 6.951, -1.229], [-10.033, 3.476, -1.229], [0.0, 6.951, -1.229], [-6.02, 3.476, -1.229], [-8.027, 6.951, -1.229], [-2.007, 3.476, 1.229], [-4.013, 6.951, 1.229], [-10.033, 3.476, 1.229], [0.0, 6.951, 1.229], [-6.02, 3.476, 1.229], [-8.027, 6.951, 1.229], [0.0, 4.634, 2.048], [-2.007, 1.158, 2.048], [-8.027, 4.634, 2.048], [-10.033, 1.158, 2.048], [-4.013, 4.634, 2.048], [-6.02, 1.158, 2.048], [0.0, 4.634, 4.506], [-2.007, 1.158, 4.506], [-8.027, 4.634, 4.506], [-10.033, 1.158, 4.506], [-4.013, 4.634, 4.506], [-6.02, 1.158, 4.506], [-10.033, 5.793, 5.325], [0.0, 2.317, 5.325], [-6.02, 5.793, 5.325], [-8.027, 2.317, 5.325], [-2.007, 5.793, 5.325], [-4.013, 2.317, 5.325], [-10.017, 5.778, 7.709], [-4.006, 2.276, 7.761], [-2.004, 5.757, 7.768], [-8.108, 2.379, 7.833], [-5.998, 5.804, 7.868], [-12.015, 2.381, 7.866], [-12.004, 6.947, 8.473], [-6.01, 3.435, 8.569], [-8.081, 0.028, 8.587], [-2.071, 3.448, 8.702], [-3.93, -0.014, 8.731], [-10.054, 3.616, 8.927], [-8.963, 6.76, 10.869], [-2.591, 6.757, 10.896], [-11.722, 6.693, 10.873], [-5.801, 3.162, 11.01], [-11.935, 3.082, 11.134], [-2.888, 3.144, 11.12], [-8.38, 3.079, 11.431], [-5.774, 6.622, 11.69], [-10.213, 4.686, 11.68], [-4.402, 5.212, 11.762], [-7.166, 5.265, 12.029], [-4.48, 1.177, 12.114], [-1.28, 4.925, 12.121], [-7.084, 1.102, 12.218], [-1.271, 1.414, 12.273], [-10.295, 1.526, 12.278], [-8.854, 6.466, 13.43], [-2.8, 6.461, 13.465], [-11.746, 6.369, 13.518], [-10.26, 4.945, 13.631], [-4.24, 4.946, 13.681], [-11.775, 1.447, 13.651], [-5.724, 1.517, 13.682], [-5.707, 6.423, 13.777], [-5.806, 3.517, 13.785], [-11.786, 3.49, 13.814], [-2.751, 3.534, 13.798], [-8.822, 3.545, 13.907], [-4.165, 1.362, 14.984], [-10.231, 1.351, 14.995], [-7.238, 1.358, 15.023], [-1.19, 1.352, 15.02], [-7.258, 3.375, 15.227], [-1.254, 3.371, 15.221], [-8.755, 6.873, 15.326], [-2.699, 6.866, 15.352], [-7.258, 5.391, 15.482], [-1.184, 5.397, 15.42], [-10.232, 5.418, 15.563], [-4.153, 5.381, 15.605], [-8.813, 3.265, 16.609], [-2.786, 3.266, 16.606], [-11.834, 3.268, 16.663], [-5.804, 3.264, 16.657], [-11.797, 5.292, 16.902], [-5.766, 5.276, 16.906], [-10.31, 1.833, 16.902], [-4.281, 1.828, 16.894], [-11.823, 0.372, 17.123], [-5.801, 0.359, 17.086], [-8.833, 0.4, 17.203], [-2.811, 0.404, 17.214], [-10.228, 5.168, 18.26], [-4.217, 5.165, 18.279], [-7.222, 5.178, 18.317], [-1.204, 5.191, 18.32], [-7.25, 0.259, 18.528], [-1.231, 0.266, 18.547], [-8.743, 3.737, 18.538], [-2.722, 3.742, 18.531], [-7.224, 2.288, 18.75], [-1.2, 2.3, 18.752], [-10.233, 2.322, 18.801], [-4.215, 2.328, 18.795], [-8.813, 0.134, 19.886], [-2.795, 0.129, 19.896], [-11.828, 0.162, 20.005], [-5.814, 0.142, 19.971], [-11.786, 2.204, 20.156], [-5.774, 2.184, 20.158], [-10.296, 5.651, 20.152], [-4.285, 5.641, 20.179], [-11.81, 4.228, 20.443], [-5.813, 4.207, 20.42]]}, "structure_relaxed_in_r2scan": {"lattice_angstrom": [[0.0, 6.951, 0.0], [-12.04, 0.0, 0.0], [5.815, -0.981, 35.633]], "species": ["V", "V", "V", "V", "V", "V", "C", "C", "C", "C", "V", "V", "V", "V", "V", "V", "V", "V", "C", "C", "V", "V", "C", "V", "V", "Ge", "Ge", "Ge", "Ge", "Ge", "Ge", "Ge", "Ge", "Ge", "Ge", "Ge", "Ge", "Ge", "Ge", "Ge", "Ge", "Ge", "Ge", "Ge", "Ge", "Ge", "Ge", "Ge", "Ge", "Ge", "Ge", "Ge", "Ge", "Ge", "Ge", "Ge", "Ge", "Ge", "Ge", "Ge", "Ge", "Ge", "Ge", "Ge", "Ge", "Ge", "Ge", "Ge", "Ge", "Ge", "Ge", "Ge", "Ge", "Ge", "Ge", "Ge", "Ge", "Ge", "Ge", "Ge", "Ge", "Ge", "Ge", "Ge", "Ge", "Ge", "Ge", "Ge", "Ge", "Ge", "Ge", "Ge", "Ge", "Ge", "Ge", "Ge", "Ge", "Ge", "Ge", "Ge", "Ge", "Ge", "Ge", "Ge", "Ge", "Ge", "Ge", "Ge", "Ge", "Ge", "C", "V", "V", "V", "V", "V", "V", "V", "V", "V", "V", "V", "C", "C", "C", "C", "V", "V", "V", "V", "V", "V", "V", "V", "V", "C", "C", "C", "C", "V", "V", "V", "V", "V", "V", "V", "V", "C", "C", "C", "C", "V", "V", "V", "V", "V", "V", "V", "V", "C", "C", "C", "C", "V", "V", "V", "V", "V", "V", "V", "V", "C", "C", "C", "C", "V", "V"], "cartesian_positions_angstrom": [[-8.615, 5.172, -15.198], [-2.618, 5.177, -15.166], [-9.999, 3.029, -14.21], [-3.968, 3.047, -14.204], [-6.997, 3.05, -14.079], [-0.967, 2.997, -14.065], [-7.001, 5.07, -13.873], [-8.559, 1.615, -13.899], [-2.521, 1.585, -13.874], [-1.058, 5.035, -13.843], [-7.086, 0.157, -13.781], [-1.008, 0.116, -13.729], [-3.977, 0.136, -13.627], [-9.999, 0.103, -13.561], [-8.584, 4.948, -12.595], [-2.65, 4.931, -12.474], [-11.599, 4.954, -12.471], [-5.477, 4.921, -12.471], [-11.51, 0.025, -12.301], [-10.116, 3.433, -12.283], [-5.508, 1.917, -12.302], [-11.608, 2.03, -12.234], [-4.082, 3.45, -12.212], [-8.652, 2.054, -12.06], [-2.75, 1.954, -11.99], [-7.033, 6.893, -11.215], [-4.288, 6.846, -11.088], [-1.116, 3.589, -10.999], [-0.99, 6.904, -11.022], [-6.957, 3.548, -11.012], [-9.719, 4.27, -10.54], [-7.922, 6.93, -8.791], [-0.074, 6.908, -8.675], [-4.01, 6.952, -8.616], [-1.976, 3.452, -8.646], [-6.067, 3.472, -8.66], [-10.028, 3.442, -8.339], [-10.007, 1.042, -7.886], [-4.019, 4.618, -7.847], [-6.019, 1.161, -7.793], [-2.004, 1.148, -7.774], [-7.981, 4.662, -7.733], [-0.038, 4.63, -7.737], [-6.02, 1.158, -5.325], [-8.027, 4.634, -5.325], [-2.007, 1.158, -5.325], [-4.013, 4.634, -5.325], [-10.033, 1.158, -5.325], [0.0, 4.634, -5.325], [-4.013, 2.317, -4.506], [-6.02, 5.793, -4.506], [0.0, 2.317, -4.506], [-2.007, 5.793, -4.506], [-8.027, 2.317, -4.506], [-10.033, 5.793, -4.506], [-4.013, 2.317, -2.048], [-6.02, 5.793, -2.048], [0.0, 2.317, -2.048], [-2.007, 5.793, -2.048], [-8.027, 2.317, -2.048], [-10.033, 5.793, -2.048], [-2.007, 3.476, -1.229], [-4.013, 6.951, -1.229], [-10.033, 3.476, -1.229], [0.0, 6.951, -1.229], [-6.02, 3.476, -1.229], [-8.027, 6.951, -1.229], [-2.007, 3.476, 1.229], [-4.013, 6.951, 1.229], [-10.033, 3.476, 1.229], [0.0, 6.951, 1.229], [-6.02, 3.476, 1.229], [-8.027, 6.951, 1.229], [0.0, 4.634, 2.048], [-2.007, 1.158, 2.048], [-8.027, 4.634, 2.048], [-10.033, 1.158, 2.048], [-4.013, 4.634, 2.048], [-6.02, 1.158, 2.048], [0.0, 4.634, 4.506], [-2.007, 1.158, 4.506], [-8.027, 4.634, 4.506], [-10.033, 1.158, 4.506], [-4.013, 4.634, 4.506], [-6.02, 1.158, 4.506], [-10.033, 5.793, 5.325], [0.0, 2.317, 5.325], [-6.02, 5.793, 5.325], [-8.027, 2.317, 5.325], [-2.007, 5.793, 5.325], [-4.013, 2.317, 5.325], [-10.001, 5.781, 7.714], [-4.021, 2.276, 7.751], [-1.965, 5.755, 7.762], [-8.136, 2.37, 7.833], [-5.998, 5.79, 7.863], [-12.008, 2.376, 7.854], [-11.978, 6.951, 8.484], [-6.032, 3.418, 8.534], [-8.064, 0.023, 8.591], [-2.084, 3.441, 8.649], [-3.912, -0.029, 8.655], [-10.065, 3.615, 8.912], [-8.93, 6.731, 10.894], [-2.669, 6.818, 10.893], [-11.698, 6.747, 10.898], [-5.823, 3.178, 10.976], [-11.969, 3.105, 11.189], [-2.825, 3.158, 11.086], [-8.41, 3.086, 11.44], [-5.774, 6.621, 11.73], [-10.238, 4.68, 11.678], [-4.404, 5.206, 11.785], [-7.147, 5.199, 12.106], [-4.487, 1.264, 12.137], [-1.279, 5.027, 12.138], [-7.055, 1.125, 12.205], [-1.289, 1.395, 12.307], [-10.258, 1.547, 12.334], [-8.858, 6.486, 13.434], [-2.801, 6.526, 13.458], [-11.744, 6.424, 13.549], [-10.244, 4.983, 13.629], [-4.209, 4.98, 13.696], [-11.777, 1.5, 13.677], [-5.755, 1.55, 13.693], [-5.688, 6.449, 13.825], [-5.8, 3.565, 13.81], [-11.788, 3.546, 13.846], [-2.74, 3.571, 13.78], [-8.82, 3.581, 13.943], [-4.161, 1.384, 14.967], [-10.202, 1.38, 14.98], [-7.217, 1.374, 15.072], [-1.162, 1.369, 15.062], [-7.246, 3.394, 15.246], [-1.258, 3.393, 15.223], [-8.751, 6.889, 15.333], [-2.696, 6.89, 15.364], [-7.239, 5.415, 15.472], [-1.176, 5.431, 15.417], [-10.218, 5.436, 15.576], [-4.138, 5.394, 15.614], [-8.846, 3.282, 16.581], [-2.815, 3.28, 16.57], [-11.851, 3.276, 16.683], [-5.828, 3.273, 16.696], [-11.806, 5.306, 16.896], [-5.779, 5.291, 16.903], [-10.304, 1.845, 16.901], [-4.282, 1.844, 16.887], [-11.828, 0.392, 17.082], [-5.815, 0.379, 17.054], [-8.859, 0.395, 17.224], [-2.844, 0.408, 17.23], [-10.187, 5.185, 18.212], [-4.183, 5.183, 18.238], [-7.206, 5.174, 18.349], [-1.183, 5.189, 18.342], [-7.238, 0.264, 18.51], [-1.218, 0.276, 18.522], [-8.744, 3.744, 18.517], [-2.728, 3.745, 18.502], [-7.21, 2.3, 18.712], [-1.184, 2.318, 18.704], [-10.193, 2.315, 18.814], [-4.183, 2.314, 18.798], [-8.825, 0.14, 19.854], [-2.812, 0.126, 19.842], [-11.831, 0.155, 19.985], [-5.809, 0.129, 19.962], [-11.785, 2.202, 20.129], [-5.772, 2.176, 20.125], [-10.287, 5.656, 20.108], [-4.276, 5.633, 20.146], [-11.833, 4.232, 20.343], [-5.823, 4.208, 20.344]]}}, {"contact_face": "(001)", "contact_strains_percent": [-0.9, -4.9], "area_angstrom2": 97.6, "formula": "C40Ge106V96", "electron_barrier_eV": 0.58, "hole_barrier_eV": 0.07, "interface_energy_J_per_m2": 1.44, "k_mesh": [4, 2, 1], "largest_force_eV_per_angstrom": 0.084, "relaxation_settled": true, "thickest_mixed_layer_angstrom": 0.0, "contact_atoms": 136, "contact_atoms_over_3.6_angstrom_from_the_semiconductors": 92, "structure_from_the_learned_potential": {"lattice_angstrom": [[0.0, 6.951, 0.0], [-14.047, -3.476, 0.0], [-0.629, -0.837, 39.258]], "species": ["V", "V", "V", "V", "V", "V", "V", "V", "C", "C", "C", "C", "C", "C", "C", "C", "V", "V", "V", "V", "V", "V", "V", "V", "V", "V", "V", "V", "V", "V", "V", "V", "Ge", "Ge", "Ge", "Ge", "Ge", "Ge", "Ge", "Ge", "Ge", "Ge", "Ge", "Ge", "Ge", "Ge", "Ge", "Ge", "Ge", "Ge", "Ge", "Ge", "Ge", "Ge", "Ge", "Ge", "Ge", "Ge", "Ge", "Ge", "Ge", "Ge", "Ge", "Ge", "Ge", "Ge", "Ge", "Ge", "Ge", "Ge", "Ge", "Ge", "Ge", "Ge", "Ge", "Ge", "Ge", "Ge", "Ge", "Ge", "Ge", "Ge", "Ge", "Ge", "Ge", "Ge", "Ge", "Ge", "Ge", "Ge", "Ge", "Ge", "Ge", "Ge", "Ge", "Ge", "Ge", "Ge", "Ge", "Ge", "Ge", "Ge", "Ge", "Ge", "Ge", "Ge", "Ge", "Ge", "Ge", "Ge", "Ge", "Ge", "Ge", "Ge", "Ge", "Ge", "Ge", "Ge", "Ge", "Ge", "Ge", "Ge", "Ge", "Ge", "Ge", "Ge", "Ge", "Ge", "Ge", "Ge", "Ge", "Ge", "Ge", "Ge", "Ge", "Ge", "Ge", "Ge", "V", "V", "V", "V", "V", "V", "V", "V", "V", "V", "V", "V", "V", "V", "V", "V", "C", "C", "C", "C", "C", "C", "C", "C", "V", "V", "V", "V", "V", "V", "V", "V", "V", "V", "V", "V", "V", "V", "V", "V", "C", "C", "C", "C", "C", "C", "C", "C", "V", "V", "V", "V", "V", "V", "V", "V", "V", "V", "V", "V", "V", "V", "V", "V", "C", "C", "C", "C", "C", "C", "C", "C", "V", "V", "V", "V", "V", "V", "V", "V", "V", "V", "V", "V", "V", "V", "V", "V", "C", "C", "C", "C", "C", "C", "C", "C", "V", "V", "V", "V", "V", "V", "V", "V"], "cartesian_positions_angstrom": [[-9.715, 2.221, -15.458], [-11.56, -2.612, -15.452], [-6.206, 4.853, -15.458], [-4.497, 2.609, -15.462], [-8.031, -0.002, -15.452], [-2.679, 0.492, -15.418], [-13.242, -0.381, -15.395], [-1.0, 5.211, -15.388], [-11.444, 2.557, -14.535], [-4.484, 4.361, -14.546], [-11.539, -0.877, -14.506], [-4.384, 0.845, -14.521], [-8.021, 1.747, -14.504], [-7.904, -1.78, -14.495], [-0.894, 3.451, -14.429], [-0.989, -0.008, -14.431], [-6.206, 1.252, -13.869], [-9.718, -1.336, -13.85], [-13.21, 3.007, -13.668], [-2.714, 3.89, -13.674], [-4.477, -0.878, -13.523], [-11.434, 0.834, -13.495], [-0.933, 1.715, -13.445], [-7.954, 3.45, -13.47], [-5.446, 3.503, -13.032], [-10.486, 3.41, -13.025], [-8.946, 0.927, -12.929], [-12.411, -1.702, -12.886], [-3.528, 1.676, -12.899], [-6.999, -0.948, -12.912], [-1.949, 6.125, -12.85], [-14.007, 0.808, -12.84], [-10.205, -1.165, -11.453], [-5.756, 1.177, -11.471], [-12.068, 2.386, -11.383], [-3.867, 4.573, -11.407], [-1.7, 3.28, -11.29], [-0.218, 0.16, -11.288], [-6.903, 4.149, -11.054], [-8.987, 2.742, -11.043], [-3.49, 0.054, -10.976], [-12.462, -0.051, -10.973], [-7.996, -0.005, -10.749], [-14.05, -3.463, -8.757], [-1.97, 3.43, -8.751], [-9.94, 3.407, -8.753], [-6.074, 3.574, -8.709], [-3.936, 0.01, -8.557], [-12.08, -0.032, -8.556], [-8.018, -0.014, -8.361], [-12.005, -2.389, -7.862], [-3.988, 4.606, -7.844], [-5.979, 1.228, -7.814], [-0.032, 4.651, -7.816], [-1.939, 1.172, -7.773], [-10.066, 1.165, -7.759], [-8.046, 4.589, -7.709], [-8.027, 4.634, -5.325], [-4.013, 4.634, -5.325], [-6.02, 1.158, -5.325], [0.0, 4.634, -5.325], [-2.007, 1.158, -5.325], [-10.033, 1.158, -5.325], [-12.04, -2.317, -5.325], [-6.02, -1.158, -4.506], [-2.007, 5.793, -4.506], [-4.013, 2.317, -4.506], [-12.04, 2.317, -4.506], [0.0, 2.317, -4.506], [-8.027, 2.317, -4.506], [-10.033, -1.158, -4.506], [-6.02, -1.158, -2.048], [-2.007, 5.793, -2.048], [-4.013, 2.317, -2.048], [-12.04, 2.317, -2.048], [0.0, 2.317, -2.048], [-8.027, 2.317, -2.048], [-10.033, -1.158, -2.048], [-4.013, 0.0, -1.229], [0.0, 6.951, -1.229], [-2.007, 3.476, -1.229], [-10.033, 3.476, -1.229], [-12.04, 0.0, -1.229], [-6.02, 3.476, -1.229], [-8.027, 0.0, -1.229], [-4.013, 0.0, 1.229], [0.0, 6.951, 1.229], [-2.007, 3.476, 1.229], [-10.033, 3.476, 1.229], [-12.04, 0.0, 1.229], [-6.02, 3.476, 1.229], [-8.027, 0.0, 1.229], [-2.007, 1.158, 2.048], [-12.04, -2.317, 2.048], [0.0, 4.634, 2.048], [-8.027, 4.634, 2.048], [-10.033, 1.158, 2.048], [-4.013, 4.634, 2.048], [-6.02, 1.158, 2.048], [-2.007, 1.158, 4.506], [-12.04, -2.317, 4.506], [0.0, 4.634, 4.506], [-8.027, 4.634, 4.506], [-10.033, 1.158, 4.506], [-4.013, 4.634, 4.506], [-6.02, 1.158, 4.506], [0.0, 2.317, 5.325], [-10.033, -1.158, 5.325], [-12.04, 2.317, 5.325], [-6.02, -1.158, 5.325], [-8.027, 2.317, 5.325], [-2.007, 5.793, 5.325], [-4.013, 2.317, 5.325], [-12.02, 2.368, 7.703], [-10.005, -1.164, 7.76], [-4.08, 2.302, 7.773], [-5.984, -1.177, 7.812], [-0.04, 2.25, 7.814], [-2.031, 5.822, 7.844], [-8.061, 2.384, 7.858], [-12.051, 0.021, 8.358], [-7.985, 0.027, 8.546], [-2.082, 3.466, 8.552], [-13.992, 3.378, 8.708], [-10.124, 3.544, 8.748], [-6.017, 3.46, 8.75], [-4.049, 0.046, 8.752], [-12.07, 0.086, 10.743], [-7.603, 0.055, 10.956], [-2.527, 3.418, 10.966], [-11.073, -2.747, 11.036], [-13.153, 2.782, 11.043], [-5.814, 3.323, 11.274], [-4.332, 0.206, 11.285], [-2.162, 5.859, 11.39], [-8.012, 4.567, 11.372], [-9.851, 1.206, 11.436], [-0.25, 2.314, 11.466], [-6.073, -0.806, 12.832], [-4.078, 4.299, 12.838], [-7.661, 1.696, 12.883], [-2.498, 1.796, 12.888], [-11.144, -0.92, 12.908], [-13.092, 0.953, 12.926], [-0.587, -0.042, 13.016], [-9.592, 3.532, 13.023], [-12.098, 3.483, 13.462], [-5.071, 1.74, 13.436], [-8.62, -0.858, 13.49], [-1.523, 4.326, 13.51], [-6.85, 3.913, 13.653], [-3.298, -0.449, 13.665], [-10.346, 1.284, 13.841], [-13.859, -1.32, 13.864], [-5.125, 0.014, 14.421], [-5.033, 3.477, 14.422], [-12.16, 1.773, 14.492], [-12.042, -1.756, 14.497], [-8.526, 0.864, 14.499], [-1.631, 2.616, 14.515], [-1.535, 6.057, 14.536], [-8.62, 4.387, 14.529], [-5.136, 5.237, 15.382], [-3.335, 3.119, 15.394], [-6.818, 0.515, 15.399], [-12.17, 0.027, 15.444], [-10.343, -2.074, 15.449], [-13.853, 2.248, 15.457], [-8.633, 2.633, 15.444], [-1.654, 0.885, 15.46], [-7.643, 4.999, 16.151], [-4.166, 0.648, 16.114], [-11.187, 2.394, 16.164], [-0.668, 3.253, 16.187], [-5.948, 2.788, 16.124], [-2.453, 5.375, 16.172], [-9.453, 0.179, 16.182], [-12.982, -2.436, 16.183], [-7.69, -0.205, 17.061], [-4.202, 2.393, 17.044], [-11.218, 4.136, 17.079], [-0.696, 5.001, 17.089], [-7.687, 3.276, 17.071], [-4.204, 5.878, 17.047], [-11.217, 0.667, 17.078], [-0.691, 1.524, 17.091], [-5.948, -0.695, 17.953], [-2.457, 1.91, 17.973], [-9.461, 3.651, 17.965], [-12.983, 1.038, 17.974], [-4.155, 4.125, 17.96], [-0.647, 6.728, 17.998], [-7.651, 1.521, 17.972], [-11.176, -1.086, 17.985], [-8.641, -0.839, 18.709], [-5.134, 1.765, 18.698], [-12.161, 3.501, 18.718], [-1.628, 4.367, 18.73], [-6.831, 3.987, 18.726], [-3.322, -0.363, 18.716], [-10.347, 1.378, 18.732], [-13.866, -1.234, 18.743], [-8.594, 4.364, 19.618], [-5.076, 0.018, 19.613], [-12.116, 1.752, 19.625], [-1.575, 2.616, 19.637], [-5.08, 3.493, 19.614], [-1.579, 6.097, 19.642], [-8.591, 0.887, 19.619], [-12.113, -1.727, 19.632], [-6.83, 0.51, 20.512], [-3.325, 3.116, 20.516], [-10.35, -2.102, 20.518], [-13.864, 2.242, 20.539], [-5.126, 5.245, 20.527], [-1.627, 0.894, 20.558], [-8.643, 2.636, 20.531], [-12.164, 0.024, 20.534], [-7.663, 5.002, 21.262], [-4.141, 0.656, 21.265], [-11.183, 2.388, 21.264], [-0.648, 3.257, 21.292], [-5.951, 2.787, 21.275], [-2.439, 5.386, 21.298], [-9.47, 0.176, 21.275], [-12.993, -2.432, 21.291], [-7.706, -0.198, 22.167], [-4.178, 2.408, 22.169], [-11.225, 4.136, 22.172], [-0.693, 5.01, 22.206], [-7.706, 3.274, 22.17], [-4.18, 5.882, 22.178], [-11.229, 0.659, 22.17], [-0.693, 1.528, 22.211], [-5.94, -0.685, 23.054], [-2.438, 1.924, 23.124], [-9.47, 3.65, 23.078], [-12.988, 1.034, 23.086], [-4.136, 4.134, 23.086], [-0.656, 6.733, 23.135], [-7.678, 1.529, 23.077], [-11.202, -1.088, 23.076]]}, "structure_relaxed_in_r2scan": {"lattice_angstrom": [[0.0, 6.951, 0.0], [-14.047, -3.476, 0.0], [-0.615, -0.856, 39.22]], "species": ["V", "V", "V", "V", "V", "V", "V", "V", "C", "C", "C", "C", "C", "C", "C", "C", "V", "V", "V", "V", "V", "V", "V", "V", "V", "V", "V", "V", "V", "V", "V", "V", "Ge", "Ge", "Ge", "Ge", "Ge", "Ge", "Ge", "Ge", "Ge", "Ge", "Ge", "Ge", "Ge", "Ge", "Ge", "Ge", "Ge", "Ge", "Ge", "Ge", "Ge", "Ge", "Ge", "Ge", "Ge", "Ge", "Ge", "Ge", "Ge", "Ge", "Ge", "Ge", "Ge", "Ge", "Ge", "Ge", "Ge", "Ge", "Ge", "Ge", "Ge", "Ge", "Ge", "Ge", "Ge", "Ge", "Ge", "Ge", "Ge", "Ge", "Ge", "Ge", "Ge", "Ge", "Ge", "Ge", "Ge", "Ge", "Ge", "Ge", "Ge", "Ge", "Ge", "Ge", "Ge", "Ge", "Ge", "Ge", "Ge", "Ge", "Ge", "Ge", "Ge", "Ge", "Ge", "Ge", "Ge", "Ge", "Ge", "Ge", "Ge", "Ge", "Ge", "Ge", "Ge", "Ge", "Ge", "Ge", "Ge", "Ge", "Ge", "Ge", "Ge", "Ge", "Ge", "Ge", "Ge", "Ge", "Ge", "Ge", "Ge", "Ge", "Ge", "Ge", "Ge", "Ge", "V", "V", "V", "V", "V", "V", "V", "V", "V", "V", "V", "V", "V", "V", "V", "V", "C", "C", "C", "C", "C", "C", "C", "C", "V", "V", "V", "V", "V", "V", "V", "V", "V", "V", "V", "V", "V", "V", "V", "V", "C", "C", "C", "C", "C", "C", "C", "C", "V", "V", "V", "V", "V", "V", "V", "V", "V", "V", "V", "V", "V", "V", "V", "V", "C", "C", "C", "C", "C", "C", "C", "C", "V", "V", "V", "V", "V", "V", "V", "V", "V", "V", "V", "V", "V", "V", "V", "V", "C", "C", "C", "C", "C", "C", "C", "C", "V", "V", "V", "V", "V", "V", "V", "V"], "cartesian_positions_angstrom": [[-9.739, 2.233, -15.414], [-11.569, -2.605, -15.422], [-6.204, 4.877, -15.423], [-4.506, 2.617, -15.449], [-8.045, 0.011, -15.437], [-2.682, 0.52, -15.392], [-13.252, -0.37, -15.36], [-1.005, 5.218, -15.345], [-11.47, 2.55, -14.479], [-4.478, 4.367, -14.51], [-11.538, -0.866, -14.488], [-4.403, 0.846, -14.514], [-8.057, 1.777, -14.466], [-7.89, -1.795, -14.466], [-0.909, 3.449, -14.391], [-0.997, 0.001, -14.392], [-6.236, 1.28, -13.901], [-9.705, -1.335, -13.874], [-13.221, 3.043, -13.617], [-2.73, 3.861, -13.63], [-4.478, -0.859, -13.535], [-11.466, 0.824, -13.477], [-0.949, 1.722, -13.417], [-7.962, 3.465, -13.389], [-5.468, 3.444, -13.04], [-10.458, 3.442, -13.019], [-8.868, 0.892, -12.884], [-12.388, -1.7, -12.87], [-3.544, 1.638, -12.891], [-7.071, -0.925, -12.874], [-1.998, 6.131, -12.85], [-13.961, 0.776, -12.829], [-10.194, -1.17, -11.466], [-5.757, 1.151, -11.507], [-12.05, 2.405, -11.402], [-3.898, 4.562, -11.461], [-1.67, 3.308, -11.278], [-0.248, 0.111, -11.272], [-6.875, 4.144, -11.025], [-8.99, 2.742, -11.016], [-3.502, 0.037, -10.944], [-12.441, -0.046, -10.948], [-7.982, -0.019, -10.689], [-14.043, -3.456, -8.754], [-1.987, 3.448, -8.751], [-9.93, 3.419, -8.741], [-6.076, 3.583, -8.694], [-3.946, 0.016, -8.536], [-12.076, -0.016, -8.537], [-8.022, -0.01, -8.323], [-12.002, -2.382, -7.869], [-3.994, 4.61, -7.84], [-5.984, 1.229, -7.806], [-0.041, 4.654, -7.818], [-1.944, 1.178, -7.777], [-10.065, 1.172, -7.752], [-8.037, 4.591, -7.703], [-8.027, 4.634, -5.325], [-4.013, 4.634, -5.325], [-6.02, 1.158, -5.325], [0.0, 4.634, -5.325], [-2.007, 1.158, -5.325], [-10.033, 1.158, -5.325], [-12.04, -2.317, -5.325], [-6.02, -1.158, -4.506], [-2.007, 5.793, -4.506], [-4.013, 2.317, -4.506], [-12.04, 2.317, -4.506], [0.0, 2.317, -4.506], [-8.027, 2.317, -4.506], [-10.033, -1.158, -4.506], [-6.02, -1.158, -2.048], [-2.007, 5.793, -2.048], [-4.013, 2.317, -2.048], [-12.04, 2.317, -2.048], [0.0, 2.317, -2.048], [-8.027, 2.317, -2.048], [-10.033, -1.158, -2.048], [-4.013, 0.0, -1.229], [0.0, 6.951, -1.229], [-2.007, 3.476, -1.229], [-10.033, 3.476, -1.229], [-12.04, 0.0, -1.229], [-6.02, 3.476, -1.229], [-8.027, 0.0, -1.229], [-4.013, 0.0, 1.229], [0.0, 6.951, 1.229], [-2.007, 3.476, 1.229], [-10.033, 3.476, 1.229], [-12.04, 0.0, 1.229], [-6.02, 3.476, 1.229], [-8.027, 0.0, 1.229], [-2.007, 1.158, 2.048], [-12.04, -2.317, 2.048], [0.0, 4.634, 2.048], [-8.027, 4.634, 2.048], [-10.033, 1.158, 2.048], [-4.013, 4.634, 2.048], [-6.02, 1.158, 2.048], [-2.007, 1.158, 4.506], [-12.04, -2.317, 4.506], [0.0, 4.634, 4.506], [-8.027, 4.634, 4.506], [-10.033, 1.158, 4.506], [-4.013, 4.634, 4.506], [-6.02, 1.158, 4.506], [0.0, 2.317, 5.325], [-10.033, -1.158, 5.325], [-12.04, 2.317, 5.325], [-6.02, -1.158, 5.325], [-8.027, 2.317, 5.325], [-2.007, 5.793, 5.325], [-4.013, 2.317, 5.325], [-12.02, 2.356, 7.703], [-9.993, -1.172, 7.752], [-4.069, 2.298, 7.783], [-5.977, -1.182, 7.816], [-0.027, 2.243, 7.81], [-2.018, 5.816, 7.845], [-8.058, 2.384, 7.865], [-12.036, 0.005, 8.326], [-7.981, 0.02, 8.532], [-2.062, 3.457, 8.543], [-13.979, 3.363, 8.7], [-10.126, 3.531, 8.734], [-6.02, 3.454, 8.755], [-4.032, 0.024, 8.75], [-12.05, 0.036, 10.692], [-7.604, 0.035, 10.94], [-2.498, 3.423, 10.954], [-11.048, -2.755, 11.018], [-13.161, 2.788, 11.026], [-5.78, 3.34, 11.277], [-4.36, 0.142, 11.275], [-2.137, 5.868, 11.453], [-8.025, 4.552, 11.418], [-9.854, 1.182, 11.47], [-0.244, 2.337, 11.514], [-6.11, -0.816, 12.845], [-4.022, 4.257, 12.837], [-7.67, 1.659, 12.877], [-2.466, 1.795, 12.888], [-11.193, -0.91, 12.887], [-12.992, 0.906, 12.881], [-0.547, -0.008, 13.033], [-9.601, 3.469, 13.031], [-12.104, 3.481, 13.391], [-5.069, 1.737, 13.418], [-8.596, -0.844, 13.508], [-1.537, 4.315, 13.512], [-6.853, 3.873, 13.619], [-3.298, -0.418, 13.637], [-10.363, 1.297, 13.879], [-13.831, -1.324, 13.907], [-5.125, 0.016, 14.394], [-5.035, 3.464, 14.393], [-12.183, 1.789, 14.466], [-12.012, -1.787, 14.477], [-8.531, 0.858, 14.497], [-1.616, 2.62, 14.513], [-1.548, 6.046, 14.5], [-8.605, 4.386, 14.496], [-5.128, 5.233, 15.35], [-3.333, 3.12, 15.369], [-6.811, 0.535, 15.382], [-12.17, 0.025, 15.439], [-10.327, -2.066, 15.431], [-13.862, 2.246, 15.426], [-8.632, 2.631, 15.433], [-1.65, 0.883, 15.447], [-7.646, 5.031, 16.114], [-4.178, 0.676, 16.072], [-11.207, 2.42, 16.144], [-0.675, 3.273, 16.182], [-5.96, 2.812, 16.094], [-2.47, 5.388, 16.144], [-9.464, 0.196, 16.188], [-12.987, -2.423, 16.177], [-7.695, -0.172, 17.045], [-4.215, 2.42, 17.022], [-11.219, 4.169, 17.067], [-0.713, 5.032, 17.073], [-7.693, 3.309, 17.052], [-4.216, 5.911, 17.02], [-11.228, 0.693, 17.067], [-0.695, 1.542, 17.08], [-5.958, -0.681, 17.931], [-2.465, 1.925, 17.954], [-9.471, 3.666, 17.947], [-12.995, 1.047, 17.957], [-4.154, 4.15, 17.949], [-0.643, 6.749, 17.998], [-7.654, 1.551, 17.973], [-11.172, -1.06, 17.993], [-8.637, -0.838, 18.685], [-5.138, 1.769, 18.669], [-12.161, 3.503, 18.696], [-1.635, 4.372, 18.706], [-6.826, 3.999, 18.71], [-3.318, -0.351, 18.699], [-10.344, 1.387, 18.728], [-13.86, -1.222, 18.738], [-8.588, 4.361, 19.604], [-5.072, 0.017, 19.592], [-12.116, 1.75, 19.612], [-1.57, 2.614, 19.626], [-5.072, 3.491, 19.595], [-1.577, 6.097, 19.632], [-8.588, 0.885, 19.611], [-12.108, -1.73, 19.626], [-6.822, 0.518, 20.493], [-3.32, 3.129, 20.501], [-10.343, -2.094, 20.504], [-13.862, 2.253, 20.528], [-5.12, 5.244, 20.519], [-1.632, 0.896, 20.557], [-8.642, 2.637, 20.528], [-12.174, 0.026, 20.536], [-7.656, 5.022, 21.234], [-4.141, 0.68, 21.234], [-11.18, 2.406, 21.243], [-0.649, 3.279, 21.276], [-5.958, 2.801, 21.262], [-2.445, 5.398, 21.293], [-9.484, 0.18, 21.265], [-13.0, -2.422, 21.289], [-7.718, -0.174, 22.152], [-4.181, 2.439, 22.156], [-11.23, 4.148, 22.163], [-0.704, 5.038, 22.208], [-7.704, 3.301, 22.159], [-4.184, 5.909, 22.162], [-11.248, 0.685, 22.164], [-0.706, 1.55, 22.205], [-5.95, -0.676, 23.02], [-2.452, 1.941, 23.125], [-9.472, 3.658, 23.057], [-13.006, 1.04, 23.094], [-4.133, 4.161, 23.096], [-0.663, 6.755, 23.155], [-7.697, 1.551, 23.076], [-11.21, -1.074, 23.06]]}}, {"contact_face": "(101)", "contact_strains_percent": [4.9, 3.2], "area_angstrom2": 83.7, "formula": "C35Ge83V74", "electron_barrier_eV": 0.61, "hole_barrier_eV": 0.04, "interface_energy_J_per_m2": 1.47, "rough_electron_barriers_at_the_semiconductors_upper_and_lower_faces_from_the_field_in_its_middle_eV": [0.74, 0.48], "k_mesh": [4, 2, 1], "largest_force_eV_per_angstrom": 0.11, "relaxation_settled": true, "thickest_mixed_layer_angstrom": 0.2, "contact_atoms": 109, "contact_atoms_over_3.6_angstrom_from_the_semiconductors": 65, "structure_from_the_learned_potential": {"lattice_angstrom": [[0.0, 6.951, 0.0], [-12.04, 0.0, 0.0], [-3.106, -0.563, 37.49]], "species": ["V", "V", "V", "V", "V", "V", "C", "C", "C", "C", "V", "V", "V", "V", "V", "V", "V", "V", "C", "C", "C", "C", "V", "V", "V", "V", "Ge", "Ge", "Ge", "Ge", "Ge", "V", "Ge", "Ge", "Ge", "Ge", "Ge", "Ge", "Ge", "Ge", "Ge", "Ge", "Ge", "Ge", "Ge", "Ge", "Ge", "Ge", "Ge", "Ge", "Ge", "Ge", "Ge", "Ge", "Ge", "Ge", "Ge", "Ge", "Ge", "Ge", "Ge", "Ge", "Ge", "Ge", "Ge", "Ge", "Ge", "Ge", "Ge", "Ge", "Ge", "Ge", "Ge", "Ge", "Ge", "Ge", "Ge", "Ge", "Ge", "Ge", "Ge", "Ge", "Ge", "Ge", "Ge", "Ge", "Ge", "Ge", "Ge", "Ge", "Ge", "Ge", "Ge", "Ge", "Ge", "Ge", "Ge", "Ge", "Ge", "Ge", "Ge", "Ge", "Ge", "Ge", "Ge", "V", "Ge", "Ge", "Ge", "Ge", "Ge", "V", "V", "V", "C", "V", "C", "C", "V", "V", "V", "V", "V", "V", "V", "V", "C", "C", "C", "C", "V", "V", "V", "V", "V", "V", "V", "V", "C", "C", "C", "C", "V", "V", "V", "V", "V", "V", "V", "V", "C", "C", "C", "C", "V", "V", "V", "V", "V", "V", "V", "V", "C", "C", "C", "C", "V", "V", "V", "V", "V", "V", "V", "V", "C", "C", "C", "C", "V", "V", "V", "V", "V", "V", "V", "V", "C", "C", "C", "C", "V", "V"], "cartesian_positions_angstrom": [[-10.809, 1.793, -15.394], [-4.756, 1.79, -15.361], [-6.183, 3.921, -14.369], [-0.153, 3.946, -14.372], [-9.178, 3.948, -14.261], [-3.145, 3.959, -14.165], [-10.709, 5.382, -14.09], [-9.278, 1.908, -14.056], [-4.703, 5.353, -13.992], [-3.225, 1.906, -13.958], [-9.203, 6.823, -13.903], [-0.149, 6.811, -13.829], [-6.142, 6.818, -13.752], [-3.22, 6.851, -13.628], [-1.582, 1.995, -12.671], [-4.775, 2.088, -12.632], [-10.803, 2.068, -12.644], [-7.838, 2.005, -12.64], [-7.77, 6.92, -12.516], [-6.328, 3.466, -12.429], [-1.703, -0.001, -12.404], [-0.153, 3.486, -12.386], [-1.533, 4.973, -12.331], [-7.768, 4.908, -12.312], [-10.838, 4.962, -12.213], [-4.909, 4.848, -12.127], [-4.236, 0.076, -11.194], [-0.096, 0.131, -11.223], [-3.067, 3.392, -11.17], [-9.353, 0.014, -11.185], [-9.348, 3.368, -11.04], [-6.679, 0.127, -10.952], [-6.407, 2.628, -10.615], [-2.091, 3.48, -8.801], [-7.974, 0.0, -8.73], [-3.947, 0.057, -8.688], [-12.055, 0.036, -8.69], [-9.984, 3.448, -8.654], [-6.029, 3.537, -8.394], [-12.069, 4.619, -7.9], [-9.995, 1.134, -7.816], [-1.98, 1.225, -7.801], [-3.959, 4.707, -7.792], [-5.963, 1.166, -7.749], [-8.078, 4.687, -7.746], [-6.02, 1.158, -5.325], [-8.027, 4.634, -5.325], [-2.007, 1.158, -5.325], [-4.013, 4.634, -5.325], [-10.033, 1.158, -5.325], [0.0, 4.634, -5.325], [-4.013, 2.317, -4.506], [-6.02, 5.793, -4.506], [0.0, 2.317, -4.506], [-2.007, 5.793, -4.506], [-8.027, 2.317, -4.506], [-10.033, 5.793, -4.506], [-4.013, 2.317, -2.048], [-6.02, 5.793, -2.048], [0.0, 2.317, -2.048], [-2.007, 5.793, -2.048], [-8.027, 2.317, -2.048], [-10.033, 5.793, -2.048], [-2.007, 3.476, -1.229], [-4.013, 6.951, -1.229], [-10.033, 3.476, -1.229], [0.0, 6.951, -1.229], [-6.02, 3.476, -1.229], [-8.027, 6.951, -1.229], [-2.007, 3.476, 1.229], [-4.013, 6.951, 1.229], [-10.033, 3.476, 1.229], [0.0, 6.951, 1.229], [-6.02, 3.476, 1.229], [-8.027, 6.951, 1.229], [0.0, 4.634, 2.048], [-2.007, 1.158, 2.048], [-8.027, 4.634, 2.048], [-10.033, 1.158, 2.048], [-4.013, 4.634, 2.048], [-6.02, 1.158, 2.048], [0.0, 4.634, 4.506], [-2.007, 1.158, 4.506], [-8.027, 4.634, 4.506], [-10.033, 1.158, 4.506], [-4.013, 4.634, 4.506], [-6.02, 1.158, 4.506], [-10.033, 5.793, 5.325], [0.0, 2.317, 5.325], [-6.02, 5.793, 5.325], [-8.027, 2.317, 5.325], [-2.007, 5.793, 5.325], [-4.013, 2.317, 5.325], [-12.028, 2.355, 7.735], [-3.949, 2.382, 7.761], [-1.972, 5.685, 7.802], [-5.984, 5.861, 7.782], [-9.98, 5.656, 7.875], [-8.089, 2.31, 7.809], [-12.014, 0.014, 8.422], [-3.906, 0.061, 8.531], [-6.022, 3.512, 8.5], [-1.953, 3.386, 8.858], [-7.987, 6.945, 8.723], [-10.087, 3.323, 8.937], [-8.888, 0.655, 11.02], [-0.474, 0.567, 10.772], [-6.227, 4.339, 10.797], [-3.608, 0.627, 10.908], [-0.309, 4.396, 11.005], [-6.307, 0.814, 11.057], [-2.063, 2.814, 11.632], [-7.919, 2.825, 11.819], [-10.576, 2.848, 11.583], [-10.718, 0.82, 11.86], [-4.787, 2.75, 12.104], [-3.383, 4.259, 11.965], [-9.282, 4.337, 11.963], [-7.803, 5.669, 12.252], [-4.785, 5.669, 12.296], [-10.719, 5.762, 12.298], [-1.951, 5.716, 12.298], [-0.213, 0.97, 13.293], [-9.343, 1.022, 13.442], [-3.216, 0.95, 13.408], [-6.444, 0.97, 13.566], [-1.75, 2.38, 13.562], [-6.334, 5.888, 13.66], [-0.308, 5.913, 13.596], [-7.845, 2.45, 13.716], [-0.272, 3.848, 13.765], [-6.275, 3.858, 13.887], [-9.315, 3.825, 13.943], [-3.252, 3.811, 13.945], [-7.906, 6.004, 14.998], [-1.83, 6.011, 14.972], [-4.837, 6.019, 14.992], [-10.886, 5.997, 14.996], [-4.811, 3.997, 15.295], [-10.865, 3.963, 15.255], [-3.317, 0.493, 15.288], [-9.375, 0.483, 15.336], [-4.852, 1.946, 15.434], [-10.887, 1.934, 15.501], [-1.824, 1.921, 15.519], [-7.888, 1.939, 15.613], [-3.26, 4.105, 16.633], [-9.295, 4.1, 16.643], [-0.262, 4.082, 16.665], [-6.268, 4.093, 16.707], [-0.303, 2.051, 16.904], [-6.302, 2.064, 16.915], [-1.774, 5.532, 16.894], [-7.796, 5.528, 16.916], [-0.267, 0.023, 17.15], [-6.279, 0.037, 17.137], [-3.255, 0.015, 17.184], [-9.279, -0.001, 17.218], [-1.848, 2.178, 18.261], [-7.859, 2.182, 18.296], [-4.851, 2.172, 18.325], [-10.875, 2.174, 18.322], [-4.815, 0.138, 18.54], [-10.833, 0.141, 18.556], [-3.331, 3.617, 18.536], [-9.348, 3.612, 18.552], [-4.854, 5.057, 18.784], [-10.87, 5.057, 18.774], [-1.842, 5.043, 18.805], [-7.864, 5.046, 18.834], [-3.271, 0.276, 19.896], [-9.285, 0.264, 19.929], [-0.263, 0.253, 19.957], [-6.292, 0.251, 19.947], [-0.297, 5.17, 20.17], [-6.321, 5.176, 20.202], [-1.786, 1.701, 20.177], [-7.797, 1.694, 20.206], [-0.26, 3.139, 20.388], [-6.28, 3.142, 20.423], [-3.279, 3.128, 20.441], [-9.284, 3.123, 20.458], [-1.864, 5.299, 21.495], [-7.854, 5.302, 21.579], [-4.863, 5.28, 21.61], [-10.872, 5.289, 21.595], [-4.836, 3.247, 21.825], [-10.845, 3.246, 21.794], [-3.356, -0.206, 21.785], [-9.341, -0.216, 21.839], [-4.878, 1.227, 22.113], [-10.882, 1.22, 22.043]]}, "structure_relaxed_in_r2scan": {"lattice_angstrom": [[0.0, 6.951, 0.0], [-12.04, 0.0, 0.0], [-3.119, -0.54, 37.302]], "species": ["V", "V", "V", "V", "V", "V", "C", "C", "C", "C", "V", "V", "V", "V", "V", "V", "V", "V", "C", "C", "C", "C", "V", "V", "V", "V", "Ge", "Ge", "Ge", "Ge", "Ge", "V", "Ge", "Ge", "Ge", "Ge", "Ge", "Ge", "Ge", "Ge", "Ge", "Ge", "Ge", "Ge", "Ge", "Ge", "Ge", "Ge", "Ge", "Ge", "Ge", "Ge", "Ge", "Ge", "Ge", "Ge", "Ge", "Ge", "Ge", "Ge", "Ge", "Ge", "Ge", "Ge", "Ge", "Ge", "Ge", "Ge", "Ge", "Ge", "Ge", "Ge", "Ge", "Ge", "Ge", "Ge", "Ge", "Ge", "Ge", "Ge", "Ge", "Ge", "Ge", "Ge", "Ge", "Ge", "Ge", "Ge", "Ge", "Ge", "Ge", "Ge", "Ge", "Ge", "Ge", "Ge", "Ge", "Ge", "Ge", "Ge", "Ge", "Ge", "Ge", "Ge", "Ge", "V", "Ge", "Ge", "Ge", "Ge", "Ge", "V", "V", "V", "C", "V", "C", "C", "V", "V", "V", "V", "V", "V", "V", "V", "C", "C", "C", "C", "V", "V", "V", "V", "V", "V", "V", "V", "C", "C", "C", "C", "V", "V", "V", "V", "V", "V", "V", "V", "C", "C", "C", "C", "V", "V", "V", "V", "V", "V", "V", "V", "C", "C", "C", "C", "V", "V", "V", "V", "V", "V", "V", "V", "C", "C", "C", "C", "V", "V", "V", "V", "V", "V", "V", "V", "C", "C", "C", "C", "V", "V"], "cartesian_positions_angstrom": [[-10.866, 1.784, -15.277], [-4.805, 1.786, -15.274], [-6.161, 3.9, -14.33], [-0.148, 3.936, -14.298], [-9.206, 3.945, -14.211], [-3.168, 3.952, -14.105], [-10.732, 5.371, -14.008], [-9.297, 1.905, -13.995], [-4.721, 5.361, -13.932], [-3.239, 1.909, -13.918], [-9.214, 6.813, -13.845], [-0.182, 6.796, -13.734], [-6.146, 6.838, -13.666], [-3.193, 6.846, -13.651], [-1.615, 1.994, -12.642], [-4.814, 2.031, -12.597], [-10.846, 2.051, -12.598], [-7.866, 2.013, -12.597], [-7.793, 6.911, -12.447], [-6.346, 3.456, -12.415], [-1.755, 0.017, -12.301], [-0.186, 3.507, -12.318], [-1.606, 4.963, -12.225], [-7.808, 4.888, -12.302], [-10.855, 5.002, -12.111], [-4.956, 4.84, -12.072], [-4.044, 0.007, -11.14], [-0.144, 0.167, -11.125], [-3.128, 3.326, -11.133], [-9.344, 0.014, -11.144], [-9.353, 3.344, -11.014], [-6.524, 0.117, -10.989], [-6.4, 2.651, -10.598], [-2.085, 3.51, -8.782], [-7.982, 0.039, -8.757], [-3.933, 0.068, -8.653], [-12.069, 0.049, -8.622], [-9.999, 3.49, -8.63], [-6.037, 3.577, -8.403], [-12.082, 4.636, -7.88], [-9.997, 1.164, -7.813], [-1.988, 1.251, -7.78], [-3.964, 4.709, -7.774], [-5.978, 1.188, -7.761], [-8.079, 4.72, -7.752], [-6.02, 1.158, -5.325], [-8.027, 4.634, -5.325], [-2.007, 1.158, -5.325], [-4.013, 4.634, -5.325], [-10.033, 1.158, -5.325], [0.0, 4.634, -5.325], [-4.013, 2.317, -4.506], [-6.02, 5.793, -4.506], [0.0, 2.317, -4.506], [-2.007, 5.793, -4.506], [-8.027, 2.317, -4.506], [-10.033, 5.793, -4.506], [-4.013, 2.317, -2.048], [-6.02, 5.793, -2.048], [0.0, 2.317, -2.048], [-2.007, 5.793, -2.048], [-8.027, 2.317, -2.048], [-10.033, 5.793, -2.048], [-2.007, 3.476, -1.229], [-4.013, 6.951, -1.229], [-10.033, 3.476, -1.229], [0.0, 6.951, -1.229], [-6.02, 3.476, -1.229], [-8.027, 6.951, -1.229], [-2.007, 3.476, 1.229], [-4.013, 6.951, 1.229], [-10.033, 3.476, 1.229], [0.0, 6.951, 1.229], [-6.02, 3.476, 1.229], [-8.027, 6.951, 1.229], [0.0, 4.634, 2.048], [-2.007, 1.158, 2.048], [-8.027, 4.634, 2.048], [-10.033, 1.158, 2.048], [-4.013, 4.634, 2.048], [-6.02, 1.158, 2.048], [0.0, 4.634, 4.506], [-2.007, 1.158, 4.506], [-8.027, 4.634, 4.506], [-10.033, 1.158, 4.506], [-4.013, 4.634, 4.506], [-6.02, 1.158, 4.506], [-10.033, 5.793, 5.325], [0.0, 2.317, 5.325], [-6.02, 5.793, 5.325], [-8.027, 2.317, 5.325], [-2.007, 5.793, 5.325], [-4.013, 2.317, 5.325], [-12.014, 2.336, 7.742], [-3.95, 2.34, 7.765], [-1.952, 5.641, 7.791], [-5.984, 5.824, 7.765], [-9.992, 5.619, 7.898], [-8.088, 2.299, 7.809], [-12.015, -0.003, 8.435], [-3.901, -0.011, 8.51], [-6.014, 3.478, 8.487], [-1.955, 3.331, 8.841], [-7.981, 6.914, 8.67], [-10.076, 3.278, 8.974], [-9.008, 0.658, 10.938], [-0.49, 0.5, 10.791], [-6.235, 4.27, 10.802], [-3.53, 0.643, 10.866], [-0.353, 4.387, 10.979], [-6.484, 0.752, 11.086], [-2.098, 2.84, 11.599], [-7.966, 2.825, 11.786], [-10.673, 2.842, 11.675], [-10.776, 0.787, 11.87], [-4.864, 2.562, 12.039], [-3.449, 4.223, 11.943], [-9.316, 4.302, 11.966], [-7.835, 5.649, 12.17], [-4.821, 5.713, 12.2], [-10.742, 5.721, 12.275], [-1.992, 5.705, 12.3], [-0.239, 0.945, 13.314], [-9.323, 0.975, 13.374], [-3.26, 0.927, 13.363], [-6.415, 0.95, 13.615], [-1.809, 2.359, 13.528], [-6.336, 5.862, 13.603], [-0.344, 5.869, 13.576], [-7.862, 2.418, 13.682], [-0.282, 3.8, 13.723], [-6.321, 3.847, 13.831], [-9.298, 3.828, 13.956], [-3.277, 3.819, 13.923], [-7.963, 5.983, 14.903], [-1.912, 5.96, 14.903], [-4.906, 6.0, 15.017], [-10.962, 5.988, 14.996], [-4.865, 3.972, 15.23], [-10.907, 3.949, 15.21], [-3.35, 0.481, 15.25], [-9.419, 0.464, 15.272], [-4.903, 1.926, 15.391], [-10.946, 1.905, 15.404], [-1.884, 1.921, 15.492], [-7.963, 1.928, 15.582], [-3.269, 4.072, 16.541], [-9.306, 4.083, 16.55], [-0.288, 4.073, 16.637], [-6.298, 4.098, 16.666], [-0.33, 2.035, 16.843], [-6.336, 2.058, 16.857], [-1.82, 5.514, 16.836], [-7.842, 5.523, 16.843], [-0.286, -0.003, 17.037], [-6.299, 0.014, 17.019], [-3.26, 0.014, 17.151], [-9.288, -0.004, 17.166], [-1.925, 2.16, 18.162], [-7.939, 2.167, 18.182], [-4.912, 2.176, 18.286], [-10.932, 2.169, 18.271], [-4.868, 0.134, 18.465], [-10.885, 0.128, 18.471], [-3.377, 3.608, 18.465], [-9.395, 3.609, 18.471], [-4.917, 5.046, 18.663], [-10.937, 5.04, 18.652], [-1.923, 5.043, 18.756], [-7.936, 5.051, 18.773], [-3.274, 0.262, 19.784], [-9.291, 0.256, 19.805], [-0.286, 0.26, 19.898], [-6.304, 0.269, 19.907], [-0.327, 5.172, 20.081], [-6.346, 5.184, 20.105], [-1.829, 1.7, 20.091], [-7.838, 1.701, 20.1], [-0.287, 3.132, 20.269], [-6.307, 3.144, 20.307], [-3.284, 3.142, 20.391], [-9.285, 3.146, 20.39], [-1.921, 5.305, 21.393], [-7.916, 5.305, 21.446], [-4.92, 5.305, 21.558], [-10.918, 5.299, 21.512], [-4.877, 3.262, 21.728], [-10.883, 3.254, 21.682], [-3.391, -0.204, 21.683], [-9.377, -0.208, 21.728], [-4.936, 1.226, 21.944], [-10.941, 1.222, 21.882]]}}, {"contact_face": "(010)", "contact_strains_percent": [6.1, 1.9], "area_angstrom2": 97.6, "formula": "C31Ge104V72", "electron_barrier_eV": 0.49, "hole_barrier_eV": 0.16, "interface_energy_J_per_m2": 1.55, "k_mesh": [4, 4, 1], "largest_force_eV_per_angstrom": 0.063, "relaxation_settled": true, "thickest_mixed_layer_angstrom": 0.3, "contact_atoms": 103, "contact_atoms_over_3.6_angstrom_from_the_semiconductors": 58, "structure_from_the_learned_potential": {"lattice_angstrom": [[-2.007, 10.427, 0.0], [-8.027, -6.951, 0.0], [-2.151, 0.229, 36.282]], "species": ["V", "V", "V", "V", "V", "V", "V", "V", "C", "C", "C", "C", "C", "C", "C", "V", "V", "V", "V", "C", "V", "V", "V", "V", "V", "V", "V", "V", "V", "V", "C", "C", "V", "V", "C", "V", "Ge", "Ge", "Ge", "Ge", "Ge", "Ge", "Ge", "Ge", "Ge", "Ge", "Ge", "Ge", "Ge", "Ge", "Ge", "Ge", "Ge", "Ge", "Ge", "Ge", "Ge", "Ge", "Ge", "Ge", "Ge", "Ge", "Ge", "Ge", "Ge", "Ge", "Ge", "Ge", "Ge", "Ge", "Ge", "Ge", "Ge", "Ge", "Ge", "Ge", "Ge", "Ge", "Ge", "Ge", "Ge", "Ge", "Ge", "Ge", "Ge", "Ge", "Ge", "Ge", "Ge", "Ge", "Ge", "Ge", "Ge", "Ge", "Ge", "Ge", "Ge", "Ge", "Ge", "Ge", "Ge", "Ge", "Ge", "Ge", "Ge", "Ge", "Ge", "Ge", "Ge", "Ge", "Ge", "Ge", "Ge", "Ge", "Ge", "Ge", "Ge", "Ge", "Ge", "Ge", "Ge", "Ge", "Ge", "Ge", "Ge", "Ge", "Ge", "Ge", "Ge", "Ge", "Ge", "Ge", "Ge", "Ge", "Ge", "Ge", "Ge", "Ge", "Ge", "V", "V", "V", "V", "V", "V", "Ge", "V", "V", "V", "C", "V", "C", "C", "V", "V", "V", "V", "V", "C", "V", "V", "V", "V", "V", "V", "V", "C", "C", "C", "C", "V", "C", "C", "C", "C", "V", "V", "V", "V", "V", "V", "V", "V", "V", "V", "V", "V", "V", "V", "V", "V", "C", "C", "C", "C", "C", "C", "C", "C", "V", "V", "V", "V", "V", "V", "V", "V"], "cartesian_positions_angstrom": [[-5.288, 5.601, -15.146], [-6.371, 1.592, -15.133], [-7.372, -5.33, -15.115], [-9.319, 2.112, -15.111], [-6.278, -1.364, -15.084], [-2.368, 5.069, -15.091], [-3.341, -1.837, -15.102], [-2.254, 2.075, -15.079], [-4.316, 1.842, -15.086], [-7.331, 5.333, -15.085], [-3.324, 8.807, -15.076], [-8.331, -1.661, -15.004], [-7.86, 1.82, -13.777], [-3.87, 5.376, -13.742], [-4.778, -1.61, -13.717], [-4.344, 3.347, -13.706], [-4.29, 0.411, -13.669], [-7.323, 3.836, -13.704], [-5.307, -3.615, -13.677], [-0.78, 1.868, -13.663], [-1.136, -0.154, -13.659], [-8.448, -0.187, -13.64], [-3.306, 7.412, -13.599], [-8.388, -3.076, -13.489], [-5.396, 5.551, -12.426], [-6.438, 1.595, -12.408], [-6.203, -1.35, -12.368], [-2.405, 1.57, -12.364], [-7.293, -5.25, -12.344], [-2.49, 5.196, -12.331], [-5.852, 3.566, -12.361], [-6.795, -3.303, -12.309], [-9.181, 2.044, -12.304], [-3.388, -1.748, -12.286], [-1.874, 7.107, -12.077], [-4.378, 3.004, -11.178], [-4.474, 0.432, -11.092], [-0.932, -0.042, -11.084], [-8.05, -0.001, -11.074], [-3.836, 7.013, -11.032], [-5.214, -3.362, -11.028], [-7.422, 3.671, -11.046], [-1.744, 3.386, -10.884], [-5.95, 3.432, -8.811], [-0.106, 0.007, -8.714], [-4.082, 0.028, -8.671], [-5.927, -3.509, -8.644], [-8.069, -0.008, -8.62], [-3.948, 6.99, -8.582], [-1.939, 3.458, -8.492], [-7.997, 4.576, -7.85], [-3.99, 4.651, -7.802], [-6.062, 1.17, -7.796], [-3.981, -2.29, -7.794], [-7.946, -2.322, -7.787], [-1.993, 8.154, -7.769], [-2.061, 1.135, -7.759], [-8.027, -2.317, -5.325], [-2.007, 8.11, -5.325], [-6.02, 1.158, -5.325], [-8.027, 4.634, -5.325], [-2.007, 1.158, -5.325], [-4.013, 4.634, -5.325], [-4.013, -2.317, -5.325], [-6.02, -1.158, -4.506], [-8.027, 2.317, -4.506], [-4.013, 2.317, -4.506], [-6.02, 5.793, -4.506], [-8.027, -4.634, -4.506], [-2.007, 5.793, -4.506], [-2.007, -1.158, -4.506], [-6.02, -1.158, -2.048], [-8.027, 2.317, -2.048], [-4.013, 2.317, -2.048], [-6.02, 5.793, -2.048], [-8.027, -4.634, -2.048], [-2.007, 5.793, -2.048], [-2.007, -1.158, -2.048], [-4.013, 0.0, -1.229], [-6.02, 3.476, -1.229], [-2.007, 3.476, -1.229], [-4.013, 6.951, -1.229], [-6.02, -3.476, -1.229], [-8.027, 0.0, -1.229], [-2.007, 10.427, -1.229], [-4.013, 0.0, 1.229], [-6.02, 3.476, 1.229], [-2.007, 3.476, 1.229], [-4.013, 6.951, 1.229], [-6.02, -3.476, 1.229], [-8.027, 0.0, 1.229], [0.0, 0.0, 1.229], [-2.007, 1.158, 2.048], [-4.013, 4.634, 2.048], [-8.027, -2.317, 2.048], [-2.007, 8.11, 2.048], [-4.013, -2.317, 2.048], [-6.02, 1.158, 2.048], [-8.027, 4.634, 2.048], [-2.007, 1.158, 4.506], [-4.013, 4.634, 4.506], [-8.027, -2.317, 4.506], [-2.007, 8.11, 4.506], [-4.013, -2.317, 4.506], [-6.02, 1.158, 4.506], [-8.027, 4.634, 4.506], [-8.027, -4.634, 5.325], [-2.007, 5.793, 5.325], [-6.02, -1.158, 5.325], [-8.027, 2.317, 5.325], [-2.007, -1.158, 5.325], [-4.013, 2.317, 5.325], [-6.02, 5.793, 5.325], [-6.044, 5.796, 7.704], [-1.921, 5.768, 7.765], [-5.946, -1.088, 7.773], [-2.075, -1.058, 7.811], [-8.102, -4.654, 7.832], [-4.048, 2.28, 7.834], [-8.044, 2.321, 7.888], [-3.973, 6.965, 8.294], [-6.044, -3.444, 8.43], [-6.018, 3.545, 8.644], [-7.95, -0.036, 8.694], [-2.096, 3.497, 8.708], [-0.059, -0.018, 8.756], [-4.045, 0.029, 8.923], [-4.063, 6.516, 10.609], [-5.881, -3.554, 10.809], [-5.768, 4.102, 11.068], [-7.337, -0.275, 11.122], [-2.564, 3.55, 11.202], [-0.544, 0.171, 11.261], [-4.556, 0.171, 11.637], [-3.523, -2.466, 11.83], [-8.055, -3.523, 12.01], [-6.513, 1.889, 12.033], [-2.171, 6.039, 12.078], [-8.239, 3.809, 12.075], [-5.784, -1.866, 12.709], [-4.195, 2.475, 12.765], [-8.835, 1.384, 12.794], [-4.583, 5.345, 12.833], [-7.076, 5.812, 12.921], [-1.743, 1.791, 12.97], [-3.383, 8.898, 13.036], [-8.056, -1.176, 13.328], [-2.345, 4.171, 14.171], [-6.479, 3.534, 14.173], [-4.416, 3.854, 14.174], [-3.543, 0.06, 14.219], [-1.479, 0.305, 14.253], [-5.468, -3.171, 14.262], [-7.463, -6.369, 14.307], [-6.375, 0.638, 14.303], [-3.411, -2.882, 14.33], [-2.48, 6.987, 14.412], [-7.514, -3.431, 14.411], [-8.458, 0.411, 14.442], [-4.352, 2.323, 15.499], [-5.558, -1.62, 15.523], [-4.517, 5.297, 15.571], [-8.504, 1.957, 15.618], [-5.423, -4.665, 15.615], [-1.48, 1.829, 15.635], [-1.451, -1.13, 15.646], [-6.422, 2.126, 15.636], [-3.509, -1.38, 15.651], [-7.46, -4.927, 15.704], [-2.483, 5.513, 15.718], [-8.467, -1.127, 15.75], [-5.955, 5.559, 17.005], [-1.965, 9.019, 17.026], [-6.947, -1.396, 17.034], [-2.966, 2.085, 16.99], [-6.416, 0.621, 17.054], [-2.399, 4.056, 17.069], [-7.423, -6.374, 17.096], [-3.424, -2.871, 17.076], [-6.497, 3.567, 17.049], [-2.52, 7.04, 17.122], [-7.512, -3.402, 17.097], [-3.522, 0.103, 17.029], [-4.409, 2.354, 18.366], [-8.412, -1.155, 18.431], [-5.402, -4.621, 18.386], [-1.405, -1.135, 18.401], [-4.517, 5.292, 18.397], [-8.52, 1.811, 18.389], [-5.498, -1.647, 18.372], [-1.518, 1.824, 18.386], [-7.954, 3.806, 18.447], [-3.973, 7.294, 18.466], [-0.966, 3.811, 18.462], [-4.96, 0.356, 18.422], [-4.45, 3.805, 19.814], [-8.48, 0.333, 19.807], [-5.467, -3.107, 19.787], [-1.453, 0.353, 19.794], [-6.494, 3.545, 19.839], [-2.509, 7.003, 19.867], [-7.513, -3.39, 19.831], [-3.504, 0.099, 19.833], [-6.418, 0.596, 19.833], [-2.413, 4.075, 19.89], [-7.431, -6.346, 19.832], [-3.421, -2.87, 19.851]]}, "structure_relaxed_in_r2scan": {"lattice_angstrom": [[-2.007, 10.427, 0.0], [-8.027, -6.951, 0.0], [-2.142, 0.137, 36.136]], "species": ["V", "V", "V", "V", "V", "V", "V", "V", "C", "C", "C", "C", "C", "C", "C", "V", "V", "V", "V", "C", "V", "V", "V", "V", "V", "V", "V", "V", "V", "V", "C", "C", "V", "V", "C", "V", "Ge", "Ge", "Ge", "Ge", "Ge", "Ge", "Ge", "Ge", "Ge", "Ge", "Ge", "Ge", "Ge", "Ge", "Ge", "Ge", "Ge", "Ge", "Ge", "Ge", "Ge", "Ge", "Ge", "Ge", "Ge", "Ge", "Ge", "Ge", "Ge", "Ge", "Ge", "Ge", "Ge", "Ge", "Ge", "Ge", "Ge", "Ge", "Ge", "Ge", "Ge", "Ge", "Ge", "Ge", "Ge", "Ge", "Ge", "Ge", "Ge", "Ge", "Ge", "Ge", "Ge", "Ge", "Ge", "Ge", "Ge", "Ge", "Ge", "Ge", "Ge", "Ge", "Ge", "Ge", "Ge", "Ge", "Ge", "Ge", "Ge", "Ge", "Ge", "Ge", "Ge", "Ge", "Ge", "Ge", "Ge", "Ge", "Ge", "Ge", "Ge", "Ge", "Ge", "Ge", "Ge", "Ge", "Ge", "Ge", "Ge", "Ge", "Ge", "Ge", "Ge", "Ge", "Ge", "Ge", "Ge", "Ge", "Ge", "Ge", "Ge", "Ge", "Ge", "V", "V", "V", "V", "V", "V", "Ge", "V", "V", "V", "C", "V", "C", "C", "V", "V", "V", "V", "V", "C", "V", "V", "V", "V", "V", "V", "V", "C", "C", "C", "C", "V", "C", "C", "C", "C", "V", "V", "V", "V", "V", "V", "V", "V", "V", "V", "V", "V", "V", "V", "V", "V", "C", "C", "C", "C", "C", "C", "C", "C", "V", "V", "V", "V", "V", "V", "V", "V"], "cartesian_positions_angstrom": [[-5.313, 5.641, -15.046], [-6.41, 1.657, -15.082], [-7.407, -5.268, -15.021], [-9.348, 2.163, -15.047], [-6.305, -1.315, -15.019], [-2.39, 5.137, -15.008], [-3.382, -1.783, -15.019], [-2.299, 2.134, -15.004], [-4.362, 1.899, -15.042], [-7.37, 5.401, -15.045], [-3.354, 8.857, -15.013], [-8.36, -1.61, -14.946], [-7.879, 1.881, -13.709], [-3.868, 5.45, -13.641], [-4.806, -1.57, -13.624], [-4.356, 3.398, -13.673], [-4.375, 0.447, -13.658], [-7.333, 3.876, -13.704], [-5.355, -3.561, -13.633], [-0.864, 1.94, -13.582], [-1.23, -0.089, -13.644], [-8.453, -0.116, -13.604], [-3.297, 7.49, -13.52], [-8.436, -3.01, -13.427], [-5.434, 5.58, -12.382], [-6.44, 1.656, -12.358], [-6.253, -1.299, -12.311], [-2.559, 1.603, -12.313], [-7.421, -5.199, -12.271], [-2.509, 5.318, -12.211], [-5.855, 3.606, -12.317], [-6.848, -3.249, -12.255], [-9.187, 2.131, -12.246], [-3.392, -1.608, -12.164], [-1.861, 7.218, -12.059], [-4.364, 3.083, -11.104], [-4.574, 0.485, -11.029], [-1.17, -0.153, -11.107], [-8.095, 0.088, -11.039], [-3.973, 7.069, -10.947], [-5.186, -3.365, -11.027], [-7.411, 3.894, -11.067], [-1.727, 3.382, -10.914], [-5.971, 3.425, -8.823], [-0.106, -0.015, -8.757], [-4.087, 0.014, -8.629], [-5.946, -3.512, -8.648], [-8.074, -0.015, -8.576], [-3.968, 6.992, -8.508], [-1.976, 3.47, -8.503], [-8.01, 4.567, -7.865], [-4.034, 4.643, -7.797], [-6.062, 1.18, -7.781], [-4.008, -2.3, -7.774], [-7.963, -2.335, -7.792], [-1.998, 8.159, -7.764], [-2.054, 1.132, -7.776], [-8.027, -2.317, -5.325], [-2.007, 8.11, -5.325], [-6.02, 1.158, -5.325], [-8.027, 4.634, -5.325], [-2.007, 1.158, -5.325], [-4.013, 4.634, -5.325], [-4.013, -2.317, -5.325], [-6.02, -1.158, -4.506], [-8.027, 2.317, -4.506], [-4.013, 2.317, -4.506], [-6.02, 5.793, -4.506], [-8.027, -4.634, -4.506], [-2.007, 5.793, -4.506], [-2.007, -1.158, -4.506], [-6.02, -1.158, -2.048], [-8.027, 2.317, -2.048], [-4.013, 2.317, -2.048], [-6.02, 5.793, -2.048], [-8.027, -4.634, -2.048], [-2.007, 5.793, -2.048], [-2.007, -1.158, -2.048], [-4.013, 0.0, -1.229], [-6.02, 3.476, -1.229], [-2.007, 3.476, -1.229], [-4.013, 6.951, -1.229], [-6.02, -3.476, -1.229], [-8.027, 0.0, -1.229], [-2.007, 10.427, -1.229], [-4.013, 0.0, 1.229], [-6.02, 3.476, 1.229], [-2.007, 3.476, 1.229], [-4.013, 6.951, 1.229], [-6.02, -3.476, 1.229], [-8.027, 0.0, 1.229], [0.0, 0.0, 1.229], [-2.007, 1.158, 2.048], [-4.013, 4.634, 2.048], [-8.027, -2.317, 2.048], [-2.007, 8.11, 2.048], [-4.013, -2.317, 2.048], [-6.02, 1.158, 2.048], [-8.027, 4.634, 2.048], [-2.007, 1.158, 4.506], [-4.013, 4.634, 4.506], [-8.027, -2.317, 4.506], [-2.007, 8.11, 4.506], [-4.013, -2.317, 4.506], [-6.02, 1.158, 4.506], [-8.027, 4.634, 4.506], [-8.027, -4.634, 5.325], [-2.007, 5.793, 5.325], [-6.02, -1.158, 5.325], [-8.027, 2.317, 5.325], [-2.007, -1.158, 5.325], [-4.013, 2.317, 5.325], [-6.02, 5.793, 5.325], [-6.042, 5.785, 7.685], [-1.914, 5.786, 7.768], [-5.96, -1.082, 7.756], [-2.071, -1.074, 7.811], [-8.088, -4.646, 7.83], [-4.03, 2.306, 7.834], [-8.026, 2.322, 7.891], [-3.988, 6.95, 8.28], [-6.024, -3.438, 8.399], [-6.003, 3.551, 8.65], [-7.938, -0.029, 8.712], [-2.066, 3.522, 8.692], [-0.044, -0.025, 8.712], [-4.043, 0.031, 8.874], [-4.145, 6.527, 10.599], [-5.802, -3.488, 10.76], [-5.699, 4.155, 11.054], [-7.2, -0.333, 11.11], [-2.402, 3.561, 11.203], [-0.485, 0.166, 11.199], [-4.497, 0.151, 11.488], [-3.509, -2.408, 11.877], [-7.864, -3.756, 12.021], [-6.432, 1.871, 12.016], [-2.239, 6.068, 11.985], [-8.177, 3.734, 12.026], [-5.794, -1.859, 12.724], [-4.13, 2.452, 12.756], [-8.788, 1.335, 12.689], [-4.62, 5.399, 12.886], [-7.121, 5.802, 12.869], [-1.733, 1.752, 12.9], [-3.3, 8.956, 13.034], [-8.149, -1.272, 13.232], [-2.364, 4.157, 14.159], [-6.505, 3.533, 14.166], [-4.457, 3.841, 14.132], [-3.59, 0.022, 14.16], [-1.508, 0.275, 14.191], [-5.47, -3.187, 14.222], [-7.463, -6.389, 14.228], [-6.393, 0.577, 14.258], [-3.373, -2.934, 14.323], [-2.515, 6.973, 14.374], [-7.547, -3.432, 14.395], [-8.474, 0.347, 14.337], [-4.381, 2.32, 15.473], [-5.549, -1.656, 15.516], [-4.526, 5.243, 15.585], [-8.529, 1.89, 15.551], [-5.421, -4.696, 15.562], [-1.507, 1.785, 15.584], [-1.465, -1.145, 15.608], [-6.456, 2.079, 15.56], [-3.509, -1.4, 15.588], [-7.474, -4.959, 15.634], [-2.48, 5.49, 15.665], [-8.464, -1.15, 15.684], [-5.978, 5.534, 16.982], [-1.98, 8.982, 16.981], [-6.96, -1.436, 16.995], [-2.984, 2.043, 16.942], [-6.445, 0.578, 16.986], [-2.421, 4.011, 16.995], [-7.452, -6.42, 17.006], [-3.443, -2.893, 17.026], [-6.511, 3.528, 16.979], [-2.526, 7.017, 17.052], [-7.509, -3.439, 17.035], [-3.523, 0.07, 16.978], [-4.438, 2.323, 18.31], [-8.437, -1.204, 18.375], [-5.433, -4.662, 18.344], [-1.434, -1.176, 18.36], [-4.524, 5.267, 18.352], [-8.52, 1.781, 18.324], [-5.502, -1.666, 18.335], [-1.527, 1.796, 18.334], [-7.983, 3.775, 18.357], [-3.988, 7.258, 18.396], [-0.979, 3.774, 18.382], [-4.977, 0.327, 18.344], [-4.471, 3.775, 19.751], [-8.503, 0.291, 19.731], [-5.474, -3.15, 19.739], [-1.48, 0.328, 19.738], [-6.515, 3.538, 19.755], [-2.522, 6.964, 19.782], [-7.514, -3.409, 19.747], [-3.522, 0.08, 19.754], [-6.449, 0.559, 19.734], [-2.434, 4.014, 19.813], [-7.467, -6.374, 19.726], [-3.44, -2.923, 19.792]]}}], "notes_on_the_results": {"notes": ["at hole barriers under 0.02 eV the Fermi level is inside r²SCAN's own valence band, whose holes may hold the barrier up", "the search could add or remove atoms at the chemical potentials given, as if from a reservoir, and the interface energy includes what that gained; had the two crystals been their only source, with pure elements left over, the same cells would give 1.81 J/m², or less if those elements reacted in turn"]}, "run_times": ["structure search with the learned potential PET-MAD, 7 runs (177 to 285 atoms): 567 to 1,562 s each on 16 vCPUs (AMD EPYC, Intel Xeon).", "r²SCAN relaxation in our DFT code, 2 runs (177 to 192 atoms): 335 to 505 s each on 16 vCPUs (AMD EPYC).", "r²SCAN single point in our DFT code (177 atoms): 776 s on 16 vCPUs (AMD EPYC).", "r²SCAN relaxation in our DFT code, 2 runs (207 to 242 atoms): 254 to 420 s each on 60 vCPUs (Intel Xeon).", "r²SCAN single point in our DFT code, 3 runs (192 to 242 atoms): 131 to 259 s each on 60 vCPUs (AMD EPYC, Intel Xeon)."]}